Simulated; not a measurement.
{"formula": "BS", "space_group": "R-3m", "property": "point defect", "of": {"defect": "B vacancy"}, "method": {"name": "r²SCAN+rVV10 supercell at one k-point, searched from several starting structures in PBEsol, corrected for its size, and set against HSE06's band edges", "program": "VASP 6.6.1, with our DFT code for the band edges and the permittivity, and pydefect 0.10.1 for the correction", "known_error": "This sort of defect wasn't checked systematically, but donors' levels deeper than 0.1 eV were 0.4 eV from measured ones on average, and anion vacancies' 0.6 eV; formation energies were 0.5 eV off for Schottky and Frenkel pairs, nearly all in halides, and a like calculation of neutral oxygen vacancies was 0.8 eV off."}, "notes": ["Charges from +3 to −3 were calculated, in a supercell of 64 atoms whose images lie 9.8 Å apart. There, at one mean-value k-point, away from Γ, VASP relaxed 17 defect structures with PBEsol, and then, with r²SCAN+rVV10, the best at each charge that the defect held. A relaxation stops, often at its first step in the second functional, once it is predicted to gain under 4 meV more in the first or 8 meV in the second, and that gain is counted. One that runs out of steps may have up to 50 meV left. The size correction (after Kumagai and Oba) uses a static permittivity of 4.0 to 7.6 by axis.", "Two or more of the vacancy's holes can bond the anions around it in many ways, and the search began from few of those. In our tests on cations' vacancies a wider one lowered some states by over 1 eV, and changed the stable charges of 25 of 38, mostly by adding a positive one low in the gap. So at the charges that hold that many holes the energy may be too high, and a stable charge or a level may be missing or wrong.", "The remaining notes are on the crystal's structure and ground state.", "The gap in r²SCAN+rVV10 is typically 20 to 30% too narrow, by our tests."], "caution": "Some of these results are doubtful; see the notes after them.", "values": {"host_band_gap_eV": 2.96, "stable_charges": [0, -1, -2], "further_charges_may_be_stable": true, "transition_levels": [{"charges": "0/-1", "above_valence_band_eV": 0.21, "below_conduction_band_eV": 2.75, "kind": "shallow acceptor"}, {"charges": "-1/-2", "above_valence_band_eV": 2.57, "below_conduction_band_eV": 0.38}], "formation_energy_with_fermi_level_at_valence_band_top_eV": {"0": 2.52, "-1": 2.73, "-2": 5.3}, "formation_energy_with_fermi_level_in_mid_gap_eV": 1.25, "growth_for_these_energies": {"favours_the_defect": "most", "chemical_potentials_from_elements_at_0_K_eV": {"B": -0.53}, "in_equilibrium_with": ["solid B₂S₃ from Alexandria"]}, "opposite_growth": {"chemical_potentials_from_elements_at_0_K_eV": {"B": -0.25}, "in_equilibrium_with": ["solid B₆S from our own calculations"], "adds_to_formation_energy_eV": 0.28}, "unpaired_electrons": {"-1": 0, "-2": 1}, "capture_of_a_carrier": {"charge_before": -2, "captures": "hole", "zero_phonon_line_eV": 2.57, "relaxation_energy_eV": 0.4, "mean_phonon_energy_meV": 40, "huang_rhys_factor": null, "classical_barrier_to_nonradiative_capture_eV": 3.01, "emission_peak_if_radiative_eV": 2.18, "emission_width_at_300_K_eV": 0.37}}, "structure": {"cell": {"a": 3.05, "c": 20.446}, "sites": [["B", "6c", 0, 0, 0.0415], ["S", "6c", 0, 0, 0.251]], "relaxed_in": "r²SCAN+rVV10", "starting_structure": "a calculated one from the Open Quantum Materials Database"}, "ground_state": {"method": "r²SCAN+rVV10", "program": "our DFT code", "energy_above_hull_meV_per_atom": 0, "magnetic_order": "none"}, "notes_on_the_results": {"notes": ["Aligned by the mean electrostatic potential, HSE06's valence-band top lies 0.46 eV below r²SCAN+rVV10's, and its conduction-band bottom 0.24 eV above r²SCAN+rVV10's, whose gap is 2.26 eV with the supercell's settings. Unless it is said below, a deep level stays put while those edges move, so its depth changes by that edge's shift.", "The level (0/−1) is shallow: no deeper state of its hole was found by a search that began in PBEsol, and a hydrogen-like model with a calculated band mass of 0.59 free-electron masses binds it by roughly 0.21 eV.", "At a charge of −1, its nearest B (at first 1.70 Å away) moves about 0.15 Å inwards, and its 3 nearest S (at first 1.95 Å away) move by up to 0.1 Å outwards and 0.5 Å inwards. At a charge of −2, with one unpaired electron and 72% of the atoms' spin on one B, its nearest B (at first 1.70 Å away) moves about 0.2 Å outwards, and its 3 nearest S (at first 1.95 Å away) move about 0.05 Å outwards.", "At a charge of −2 the defect can capture a hole from the valence-band top, which frees 2.57 eV. The atoms then move, by 5.0 amu^½ Å in mass-weighted distance, and give 0.40 eV to phonons, so the emission peaks at 2.18 eV. Of that relaxation, 0.02 eV is the correction for the cell's size, mostly for the ions' polarisation beyond it. The motion and its forces are only those within the cell. By the forces that set off that motion, the phonons' mean energy is 40 meV, and so the Huang–Rhys factor is 9.8. That makes the band 0.30 eV wide at half its height in the cold, and 0.37 eV at 300 K. The two states' parabolas cross 3.0 eV up, which is the classical barrier to capture without light. Any error in HSE06's gap passes into these energies. Stiff modes rule the phonons' mean energy, and far softer ones the atoms' motion, so that Huang–Rhys factor can't be trusted. In our tests in GaN, this method's emission peaks were 0.15 to 0.9 eV too low.", "With the Fermi level at the valence-band top, the formation energy is 9.64 eV at a charge of −3. By these runs that charge is never stable, and in a larger cell the defect may not keep it.", "With the Fermi level less than 0.31 eV below the conduction-band bottom its energy is below zero, so it would form until it had pushed the Fermi level back.", "The size correction reaches 1.5 eV, so the energy at a charge of −2 is less sure. HSE06 often makes so wide a gap too narrow, by a few tenths of an eV or, in the widest, by over 2 eV, so levels may lie further from one edge or both than is given, and one just inside the true gap may be missed. The edges' error also passes into the formation energies of charged states, and of those with a shallow or localised carrier."]}, "run_times": {"this_property": ["Our DFT code, r²SCAN single point, 2 runs (4 atoms): 2 s (200 k-points) and 3 s (722 k-points) on 4 vCPUs (Intel Xeon 6975P-C).", "Our DFT code, r²SCAN single point with band energies, 3 runs (4 atoms): from 5 s (200 k-points, bands at 34 k-points) to 12 s (200 k-points, bands at 105 k-points) on 4 vCPUs, summing to 22 s.", "Our DFT code, HSE06 single point with band energies (4 atoms, 200 k-points, bands at 3 k-points): 14 s on 16 vCPUs (AMD EPYC).", "Our DFT code, r²SCAN DFPT Γ-point phonons, permittivity and Born charges with their ground state (4 atoms, 200 k-points, further k-points of its own for the field's response): 16 s on 4 vCPUs (AMD EPYC).", "pydefect, finite-size charge corrections, 20 runs: 2 to 3 s each on 4 vCPUs (AMD EPYC), summing to 50 s.", "Its runs, timed or not, include those on the perfect crystal, and any on an element, but not those behind its hull of competing phases."]}}